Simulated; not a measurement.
{"formula": "Hg3SnSe2F6", "space_group": "P-3m1", "property": "band gap", "method": {"name": "HSE06, without phonons or spin–orbit coupling, but for the values that name the coupling", "program": "dft", "known_error": "In our tests on 150 semiconductors to which it gave 1 to 4 eV, HSE06 missed the measured gap by 0.3 eV on average, and was up to about 1 eV too narrow in ionic ones."}, "notes": ["HSE06's band edges were sought on its k-mesh, at points where the ground state's bands lie at or near their edges, and where its own levels pointed to a narrower gap. So a place that symmetry doesn't fix is usually taken from those bands, and is only rough.", "The change that spin–orbit coupling makes to the gap is from HSE06 made self-consistent with it.", "Coordinates of k are in the reciprocal axes of the conventional cell."], "caution": "The crystal's structure or ground state is in some doubt; see the notes after the results.", "structure": {"cell": {"a": 7.742, "c": 4.57}, "sites": [["Hg", "3e", 0.5, 0, 0], ["Sn", "1b", 0, 0, 0.5], ["Se", "2d", "1/3", "2/3", 0.2383], ["F", "6i", 0.1224, 0.8776, 0.261]], "relaxed_in": "r²SCAN+rVV10", "starting_structure": "a calculated one, made by putting other elements into a structure from the Materials Project or the Crystallography Open Database and relaxing it with the learned potential PET-OMat"}, "values": {"band_gap_eV": 3.5, "gap_type": "indirect", "valence_top_at": "near k = (0.41, 0.19, 0)", "conduction_bottom_at": "Γ", "least_direct_gap_eV": 3.87, "least_direct_gap_at": "Γ", "band_gap_with_spin_orbit_eV": 3.53, "least_direct_gap_with_spin_orbit_eV": 3.9}, "ground_state": {"method": "r²SCAN+rVV10", "program": "dft", "energy_above_hull_meV_per_atom": 61, "band_gap_eV": 2.83, "band_gap_with_spin_orbit_eV": 2.86, "magnetic_order": "none"}, "notes_on_the_results": {"notes": ["The remaining notes are on the crystal's structure and ground state.", "The crystal lies 61 meV per atom above another structure of this formula, one from Alexandria in space group C2/m."]}, "run_times": {"this_property": ["HSE06 single point with band energies, 2 runs (12 atoms): 11 s (18 k-points, bands at 1 k-point) and 28 s (36 k-points, bands at 3 k-points) on 16 vCPUs (AMD EPYC).", "HSE06+SOC single point with band energies (12 atoms, 18 k-points, bands at 1 k-point): 67 s on 16 vCPUs (AMD EPYC).", "Together these used 28 vCPU-minutes."]}}